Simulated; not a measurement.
{"formula": "ZrNiRhSi2", "space_group": "I-4m2", "property": "orbital make-up of the electronic states", "method": {"name": "r²SCAN, with Löwdin's projections of the states", "program": "our DFT code", "known_error": "In our tests on 61 crystals, our DFT code and VASP agreed within 0.05 eV on a centre and 1 point on a share nine times in ten, but another choice of orbitals often changes a share by 10 to 60% of itself, and typically moves a centre by 0.1 eV, or by 0.3 for an early metal's d and 0.7 for a metal's p."}, "notes": ["Our DFT code projects the states on free atoms' orbitals, made orthogonal by Löwdin's method, and our own script averages over energy, so counts and shares are approximate.", "A shell's centre is the mean energy of the middle 80% of its filled states, over all its element's atoms, and its marks are the means around their 10% and 90% points. Its count includes its share of the bonds, so a formally empty shell has one too.", "Energies are from the Fermi level, and states are counted down to −12 eV, or −17 for Zr 4d and Si 3p. A shell may have gaps between its marks, so its centre is a mean and needn't be a level. Weight in a distant band can pull a mark far out, and the centre too.", "Densities of states are of both spins, and are converged to about 5%, except beside narrow peaks and in dips. Those at the Fermi level are averaged over about 0.1 eV, so beside a steep edge they take in its tail.", "The rest of the states lies in shells that aren't named, such as most elements' outer s, or in no orbital, as between the atoms. Most metals' empty p shells aren't projected on, so their neighbours' counts and shares take in part of that weight."], "caution": "The crystal's structure or ground state is in some doubt; see the notes after the results.", "structure": {"cell": {"a": 3.789, "c": 10.026}, "sites": [["Zr", "2a", 0, 0, 0], ["Ni", "2c", 0, 0.5, 0.25], ["Rh", "2d", 0, 0.5, 0.75], ["Si", "4e", 0, 0, 0.3848]], "relaxed_in": "r²SCAN", "starting_structure": "a calculated one from the Open Quantum Materials Database"}, "values": {"filled_shells": {"Zr 4d": {"electrons_per_atom": 3.1, "centre_eV": -2.64, "lower_mark_eV": -7.1, "upper_mark_eV": -0.4}, "Ni 3d": {"electrons_per_atom": 8.9, "centre_eV": -2.55, "lower_mark_eV": -4.3, "upper_mark_eV": -1.2}, "Rh 4d": {"electrons_per_atom": 8.4, "centre_eV": -3.69, "lower_mark_eV": -6.0, "upper_mark_eV": -1.4}, "Si 3p": {"electrons_per_atom": 3.0, "centre_eV": -4.34, "lower_mark_eV": -7.3, "upper_mark_eV": -1.5}}, "states_at_the_fermi_level_per_eV_per_atom": 0.48, "mean_states_per_eV_per_atom_in_ranges_from_the_fermi_level": {"−1.5 to 0 eV": 0.52, "−0.3 to 0 eV": 0.48, "0 to 0.3 eV": 0.61, "0 to 1.5 eV": 0.41}, "shares_at_the_fermi_level_percent": {"Zr 4d": 32, "Ni 3d": 25, "Rh 4d": 20, "Si 3p": 16, "the rest": 7}, "states_at_the_fermi_level_per_eV_per_atom_of_its_element": {"Zr 4d": 0.78, "Ni 3d": 0.6, "Rh 4d": 0.48, "Si 3p": 0.2}}, "ground_state": {"method": "r²SCAN", "program": "our DFT code", "energy_above_hull_meV_per_atom": 29, "magnetic_order": "antiferromagnetic", "kind_of_order_is_decided_in_this_method": false}, "notes_on_the_results": {"notes": ["Within 1.5 eV of the Fermi level the density of states, per eV and atom and averaged over about 0.1 eV, is highest (0.82) at the lower end of that range. Within 1.5 eV of the Fermi level it is lowest (0.17) at +1.45 eV.", "The remaining notes are on the crystal's structure and ground state.", "The magnetic order is undecided, since the lowest states are too close to rank with confidence. Only some starts reach its moments, and DFT often gives such a metal moments that the real one lacks, so this one's may not be real."]}, "run_times": {"this_property": ["Our DFT code, r²SCAN single point with density of states (10 atoms, 448 k-points, 2,352-point k-mesh for the density of states, spin-polarised): 77 s on 16 vCPUs (AMD EPYC)."]}}